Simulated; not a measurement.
{"formula": "Sc5ZrRh4", "space_group": "P4/mmm", "property": "magnetic ground state among collinear orders", "method": {"name": "r²SCAN", "program": "dft", "known_error": "On metals with no moment on V to Ni or in an f shell in our tests, it told rightly whether a magnet has a net moment or is an antiferromagnet in 4 of 7, gave moments to 7 of 18 that have no magnetic order, and made weak magnets' moments several times too large. Its competing phases and elements may have used any of our builds. Put on one zero, their energies agreed within 0.13 meV per atom in nine of ten, but about one magnetic run in fifty ended in another state."}, "notes": ["The moments are spins alone, and a site's is that within a sphere whose radius is about 0.4 of its atom's shortest bond."], "caution": "Some of these results are doubtful; see the notes after them.", "values": {"magnetic_order": "antiferromagnetic", "kind_of_order_is_decided_in_this_method": true, "net_moment_μB_per_formula_unit": 0.0, "site_moments_μB": {"Zr": [0.42, -0.42]}, "list_of_orders": [{"order": "the ground state's order (spins opposed in all of the Zr–Zr pairs at 3.22 Å and all at 17.37 Å)", "energy_meV_per_magnetic_atom": -9.6}, {"order": "spins opposed in all of the Zr–Zr pairs at 3.22 Å and none at 17.37 Å", "energy_meV_per_magnetic_atom": -2.6}, {"order": "no moments", "energy_meV_per_magnetic_atom": 0}]}, "structure": {"cell": {"a": 3.219, "c": 17.353}, "sites": [["Sc", "1a", 0, 0, 0], ["Sc", "2g", 0, 0, 0.185], ["Sc", "2g", 0, 0, 0.3688], ["Zr", "1d", 0.5, 0.5, 0.5], ["Rh", "2h", 0.5, 0.5, 0.0925], ["Rh", "2h", 0.5, 0.5, 0.2774]], "relaxed_in": "r²SCAN", "starting_structure": "a calculated one from the Alexandria database"}, "ground_state": {"method": "r²SCAN", "program": "dft", "energy_above_hull_meV_per_atom": 27}, "notes_on_the_results": {"notes": ["By their coarse meshes of k-points, the list's energies can be several meV off.", "Spins are opposed in all of the Zr–Zr pairs at 3.22 Å and in none at 4.55 Å. The spins form alternating (111) layers, 2.3 Å apart. Only some starts reach its moments, and DFT often gives such a metal moments that the real one lacks, so this one's may not be real.", "This is the lowest state found from nine collinear starts. The list's distances and energies, per Zr, are from rougher runs with fewer k-points, on the structure relaxed from parallel spins. With the two compared states relaxed and with the full k-points, this state lies 8.4 meV per Zr below the state without moments."]}}